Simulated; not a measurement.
{"formula": "GeSb4S7", "space_group": "P2_1/m", "property": "point defect", "of": {"defect": "S vacancy", "site": ["S", "2e", 0.5409, 0.25, 0.3172]}, "method": {"name": "DD-RSH-CAM supercell at one k-point, with the atoms held where r²SCAN+rVV10 left them after a search in PBEsol, and corrected for its size", "program": "VASP 6.6.1, with our DFT code for the band gap and the permittivities, and pydefect 0.10.1 for the correction", "known_error": "Seven anion vacancies' levels were 0.2 eV from measured ones on average."}, "notes": ["Only the nearest neighbours are listed, so longer bonds may be left out.", "The remaining notes are on the crystal's structure and ground state.", "The gap in r²SCAN+rVV10 is typically 20 to 30% too narrow, by our tests."], "caution": "The crystal's structure or ground state is in some doubt; see the notes after the results.", "structure": {"cell": {"a": 11.343, "b": 3.814, "c": 13.97, "beta": 104.97}, "sites": [["Ge", "2e", 0.1377, 0.25, 0.2924], ["Sb", "2e", 0.4245, 0.25, 0.8759], ["Sb", "2e", 0.555, 0.25, 0.613], ["Sb", "2e", 0.8378, 0.25, 0.0272], ["Sb", "2e", 0.8479, 0.25, 0.4515], ["S", "2e", 0.0099, 0.25, 0.6088], ["S", "2e", 0.026, 0.25, 0.8923], ["S", "2e", 0.261, 0.25, 0.4617], ["S", "2e", 0.3926, 0.25, 0.0434], ["S", "2e", 0.5409, 0.25, 0.3172], ["S", "2e", 0.7386, 0.25, 0.7524], ["S", "2e", 0.7467, 0.25, 0.1744]], "relaxed_in": "r²SCAN+rVV10", "starting_structure": "a guess, made by putting other elements into another crystal's structure, and relaxing or resizing it with learned potentials"}, "values": {"host_band_gap_eV": 1.6, "stable_charges": [2, -2], "further_charges_may_be_stable": true, "transition_levels": [{"charges": "+2/-2", "above_valence_band_eV": 1.08, "below_conduction_band_eV": 0.52}]}, "ground_state": {"method": "r²SCAN+rVV10", "program": "our DFT code", "energy_above_hull_meV_per_atom": 25, "magnetic_order": "none"}, "notes_on_the_results": {"notes": ["Charges from +2 to −2 were calculated, in a supercell of 72 atoms whose images lie 11.3 Å apart. There, at one mean-value k-point, away from Γ, VASP relaxed 16 defect structures with PBEsol, and then, with r²SCAN+rVV10, the best at each charge that the defect held. A relaxation stops, often at its first step in the second functional, once it is predicted to gain under 4 meV more in the first or 8 meV in the second, and that gain is counted. One that runs out of steps may have up to 50 meV left. The size correction (after Kumagai and Oba) uses a static permittivity of 11 to 90 by axis. Of three sites it is on the one that is lowest at a charge of +2, by 0.18 and 0.22 eV in PBEsol. Its other charges were started only there, and on another site its levels may differ. Of the seven sites that S has, only three were calculated.", "VASP then ran DD-RSH-CAM on five of the defect's structures and on the perfect cell, with the atoms held. Those are the states that were stable in r²SCAN or might become so, and the hybrid hasn't tested any other charge. The valence-band top is the perfect cell's highest level, moved by r²SCAN's step from its k-point to the true top, and the gap of 1.6 eV is DD-RSH-CAM's by our DFT code. These values leave out spin–orbit coupling, which narrows the ground state's gap by 0.03 eV. DD-RSH-CAM's share of exact exchange falls from 100% at short range to 9% at long range, which is the inverse of the crystal's electronic permittivity, and is half way between at 0.4 Å.", "As the Fermi level rises through the gap, the defect's charge goes from +2 to −2. (+2/−2) lies 1.08 eV above the valence-band top and 0.52 eV below the conduction-band bottom. It takes more than one electron at once (negative U), and there the charge +1 lies 0.07 eV higher, 0 lies 0.14 eV higher and −1 lies 0.18 eV higher.", "Counting from the valence-band top, the study from r²SCAN+rVV10's energies, in HSE06's gap of 1.6 eV, has (+2/0) at 0.93 eV; (0/−2) at 0.96 eV. That puts (+2/0) 0.70 eV and (0/−2) 0.67 eV below HSE06's conduction-band bottom.", "At a charge of +2, its 2 nearest Sb (at first 2.51 Å away) move about 0.3 Å outwards. At a charge of −2, one Sb atom nearby moves 1.2 Å towards the site, and then has 1 S at 2.52 Å and 1 Sb at 2.99 Å.", "The remaining notes are on the crystal's structure and ground state.", "Learned potentials relaxed some other structures of this formula and put them higher, and DFT didn't calculate them, so one may still be lower."]}, "run_times": {"this_property": ["Our DFT code, r²SCAN DFPT permittivity and Born charges with their ground state (24 atoms, 42 k-points, further k-points of its own for the field's response): 2.0 min on 16 vCPUs (AMD EPYC).", "Our DFT code, RPA@r²SCAN dielectric matrix at one q-point with its ground state (24 atoms, 2 k-points, 2,436 empty bands, 100 eV screening cutoff): 2.2 min on 16 vCPUs (AMD EPYC).", "Our DFT code, DD-RSH-CAM single point (24 atoms, 30 k-points): 5.3 min on 32 vCPUs (AMD EPYC).", "Our DFT code, DD-RSH-CAM's screened stand-in single point with band energies (24 atoms, 30 k-points, bands at 4 k-points): 5.4 min on 32 vCPUs (AMD EPYC).", "Our DFT code, r²SCAN single point (24 atoms, 18 k-points): 16 s on 4 vCPUs (AMD EPYC).", "Our DFT code, r²SCAN single point (24 atoms, 72 k-points): 10 s on 16 vCPUs (AMD EPYC).", "Our DFT code, r²SCAN single point with band energies, 3 runs (24 atoms): from 12 s (42 k-points, bands at 4 k-points) to 15 s (18 k-points, bands at 26 k-points) on 16 vCPUs (AMD EPYC), summing to 42 s.", "Our DFT code, HSE06 single point with band energies (24 atoms, 30 k-points, bands at 4 k-points): 5.1 min on 32 vCPUs (AMD EPYC).", "Our DFT code, r²SCAN DFPT Γ-point phonons, permittivity and Born charges with their ground state (24 atoms, 42 k-points, further k-points of its own for the field's response): 3.6 min on 16 vCPUs (AMD EPYC).", "Our DFT code, r²SCAN DFPT Γ-point phonons with their ground state (24 atoms, 160 k-points): 11 min on 16 vCPUs (AMD EPYC).", "pydefect, finite-size charge corrections, 20 runs: 2 to 3 s each on 4 vCPUs, summing to 55 s.", "Its runs, timed or not, include those on the perfect crystal, and the semilocal search for the defect's structures."]}}